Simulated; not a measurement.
{"film": "amorphous sp²-bonded BN", "guest": "Sr", "method": "Plane-wave PAW DFT in our DFT code, at Γ, in fixed periodic cells with one added atom of the guest. Many starts were proposed by a learned potential, and r²SCAN found every structure here, with a cutoff of 330 eV, coarse grids and a held total spin. Energies are single points at those structures, with a free spin and the program's search for lower electronic states, in r²SCAN, r²SCAN+rVV10 and PBEsol at 570 eV, and in HSE06 and DD-PBE0 at 510 eV. (The cutoffs are smooth, and the program's warnings quote their upper ends, 10% higher.) Another method may prefer another site, spin or path than r²SCAN's. DD-PBE0 is PBE0 with 1/ε∞ of exact exchange, here 0.27. A full shell with a wide gap was tested for a magnetic state only in r²SCAN. There is no spin–orbit coupling, and no thermal or zero-point term. A cell's highest filled and lowest empty Kohn–Sham levels are given where they lie at the guest, shifted for its images, which can put them outside the gap.", "cells": "The film is modelled by 5 periodic cells, with no surface, which were chosen from 12 for a low energy and a wide gap. Each was built from chosen groups, with no dangling bond, by Wooten, Winer and Weaire's bond switching on our own rough springs, at a chosen 2.1 g/cm³, so its chemistry is assumed, and a deposited film has more defects. The learned potential PET-MAD-S 1.6 then relaxed each, with or without a brief anneal, and kept whichever of 20 or more local disturbances lowered it, and r²SCAN+rVV10 relaxed it to zero stress. This record uses 3 of them.", "check_against_measurements": "We found no measured energy of solution or charge level to check these against. Ten ions' bonds in silica, two silicate glasses and As₂Se₃ were a mean of 3.7% from those in X-ray absorption, and mostly too long, which missed our mark of 3%. The measured ions have compensating charges nearby, which these lack, and six are in a glass of another composition.", "known_errors": "Cells scatter by a median 0.14 eV, and in 10 trials another seed's first search moved the stablest energy by a mean of 0.15 eV (each about 6% of a typical one), and at worst by 0.65 eV. In cells four times as large, 9 energies at charge +1 moved by a mean of 0.02 eV (about 1%), 16 at +2 by 0.10 eV (2%), and 10 at higher charges by 0.25 eV (5%), and at worst by 0.53 eV. About a tenth of charged sites have a potential that is centred away from the guest, and can be further off. VASP's r²SCAN, at the same structures, differed from 21 energies of solution by a mean of 0.04 eV (1.5%). A search twice as hard found a site over 0.1 eV lower for 16 of 81 charges, and ended that much higher for 3. Real films have rarer and deeper sites, and other defects, than a few small cells do, and their density may differ.", "film_alone": {"atoms_in_a_cell": {"B": 66, "N": 66}, "density_g_per_cm3": 2.14, "r²SCAN_permittivity_at_Γ_as_a_median_of_three_cells": {"static": 5.74, "optical": 3.69}, "gap_at_Γ_eV": {"r²SCAN": 2.53, "r²SCAN+rVV10": 2.5, "PBEsol": 1.99, "HSE06": 3.39, "DD-PBE0": 4.33}, "flaws_summed_over_these_cells": {"B with 4 bonds": 2}}, "definitions": "An energy of solution is that of moving one atom from its own crystal (fcc Sr, relaxed in each semilocal method on a dense mesh), or from the vacuum, to the lowest site found in a cell. Any electrons go to or from the middle of that method's gap. A real contact sets another Fermi level, and each eV higher adds the charge × 1 eV, so a negative energy needn't mean that the metal dissolves. A charge is the whole cell's, and needn't be the guest's oxidation state. Its images are corrected by Kumagai and Oba's scheme. Charges from 0 to +2 were tried. A learned potential relaxed over 100 starts in a cell, in its voids and its bonds, and at each charge r²SCAN relaxed the lowest few and some others. In cell 1 r²SCAN also started from low sites found there for Ba. The guest replaces no atom, so a slow reaction with the film could end lower. A charge has values only if r²SCAN leaves no loose electron, hole or spin in the film in at least half of the cells, though the film's own bonds may take up or give a pair of electrons. A level under 0 or over the gap lies in a band. Two of the film's atoms count as bonded up to 0.33 Å over their covalent radii's sum, unless both are Si, Ge, B or P and they share two or more N, O or C neighbours. A bond is listed as broken or made only if their distance also changes by over 0.5 Å, and a metal's contacts with metals, Si or Ge aren't listed.", "stablest_charge_at_mid-gap": {"r²SCAN": "+2", "r²SCAN+rVV10": "+2", "PBEsol": "+2", "HSE06": "+2", "DD-PBE0": "+2"}, "its_mean_energy_of_solution_eV": {"from_its_crystal": {"r²SCAN": -2.46, "r²SCAN+rVV10": -2.73, "PBEsol": -2.59}, "from_the_free_atom": {"r²SCAN": -4.29, "r²SCAN+rVV10": -4.71, "PBEsol": -4.4, "HSE06": -4.23, "DD-PBE0": -4.3}}, "mean_charge_levels_over_the_valence_edge_eV": {"r²SCAN": {"+2/0": 1.28}, "r²SCAN+rVV10": {"+2/0": 1.26}, "PBEsol": {"+2/0": 1.05}, "HSE06": {"+2/0": 1.99}, "DD-PBE0": {"+2/0": 2.49}}, "methods_agree_on": {"the_stablest_charge": true, "the_sign_from_its_crystal": true, "the_sign_from_the_free_atom": true}, "by_charge": {"0": {"mean_from_its_crystal_eV": {"r²SCAN": -2.43, "r²SCAN+rVV10": -2.72, "PBEsol": -2.48}, "mean_from_the_free_atom_eV": {"r²SCAN": -4.26, "r²SCAN+rVV10": -4.69, "PBEsol": -4.3, "HSE06": -3.65, "DD-PBE0": -3.67}, "r²SCAN_lowest_sites": {"cell 1": {"from_its_crystal_eV": -2.42, "film's_bonds_changed": {"broken": {"B–N": 1}, "made": {"B–B": 1, "B–N": 1}}, "neighbours_Å": "N 2.41, N 2.60, N 2.73, B 2.93, N 2.94, B 3.37", "guest's_Bader_charge_e": 1.6, "cell's_moment_μB": 0, "atoms_within_3.6_Å_of_the_guest_xyz": "N -2.23 -0.62 0.68; N -1.53 1.77 -1.14; N 2.17 -1.51 0.69; B 2.04 -0.70 1.97; B -0.40 -1.06 -2.71; N -1.16 -2.69 -0.16; B -2.04 -1.99 0.84; B -0.81 1.60 -2.45; N 2.34 0.74 1.91; N 0.94 -1.50 -2.68; N -0.56 0.36 -3.17; B 1.76 -2.77 0.10; B -0.49 2.59 2.09; B -1.33 3.12 -0.51; N -1.64 -1.78 -2.44; B 3.33 -1.04 -0.07; B -3.52 -0.41 0.17; N -0.88 3.37 0.85; N 3.56 0.35 -0.18"}, "cell 2": {"film's_bonds_changed": {"broken": {"B–N": 2}, "made": {"B–N": 2, "B–B": 1}}, "neighbours_Å": "N 2.67, B 2.68, N 2.72, N 2.73, N 2.77, N 2.95, N 3.04", "guest's_Bader_charge_e": 1.64, "cell's_moment_μB": 0, "atoms_within_3.6_Å_of_the_guest_xyz": "N -1.93 -0.03 1.84; B -0.88 0.94 2.35; N 0.10 -2.51 1.04; N -0.63 0.02 -2.65; N -0.57 2.12 1.69; N -0.86 2.69 -0.83; B 0.79 -0.07 -2.90; N 1.44 -1.26 -2.37; B -1.46 -1.15 -2.49; B -1.85 -1.43 2.30; B -0.96 3.14 0.63; N 1.88 2.49 1.25; N -0.06 0.37 3.36; B -1.32 1.25 -2.92; B 0.59 -2.49 -2.35"}, "cell 3": {"from_its_crystal_eV": -2.4, "film's_bonds_changed": {"broken": {"B–N": 1}, "made": {"B–B": 1, "B–N": 1}}, "neighbours_Å": "N 2.55, N 2.69, N 2.92, N 2.96, N 2.96, B 3.03, N 3.24", "guest's_Bader_charge_e": 1.66, "cell's_moment_μB": 0, "atoms_within_3.6_Å_of_the_guest_xyz": "N -0.44 -2.32 0.98; N 1.63 -1.94 -0.92; N -1.29 2.35 -1.15; N -2.81 -0.28 0.89; N 2.35 1.35 -1.20; B 1.77 2.43 -0.41; B -1.59 -2.03 1.88; B -0.90 -3.08 -0.25; N -0.59 -2.72 -1.66; N 1.90 2.42 1.10; B -2.45 0.14 2.28; N -1.57 -0.87 2.86; B 0.68 -2.84 1.79; B 2.86 -1.31 -1.39; B -3.38 0.70 0.01; B -2.34 1.67 -1.96; B 0.84 -2.83 -1.85; N -3.17 0.60 -1.46; B -0.17 2.97 -1.94; B 3.47 0.80 -0.39"}}}, "+2": {"mean_from_its_crystal_eV": {"r²SCAN": -2.46, "r²SCAN+rVV10": -2.73, "PBEsol": -2.59}, "mean_from_the_free_atom_eV": {"r²SCAN": -4.29, "r²SCAN+rVV10": -4.71, "PBEsol": -4.4, "HSE06": -4.23, "DD-PBE0": -4.3}, "r²SCAN_lowest_sites": {"cell 1": {"from_its_crystal_eV": -2.24, "charge_correction_in_that_eV": 1.12, "film's_bonds_changed": {"broken": {"B–N": 2}, "made": {"B–N": 4}}, "neighbours_Å": "N 2.61, N 2.64, B 2.72, N 2.76, N 3.16", "guest's_Bader_charge_e": 1.63, "cell's_moment_μB": 0, "atoms_within_3.6_Å_of_the_guest_xyz": "N 1.89 0.41 -1.76; N -0.34 1.70 -1.99; B -1.52 1.80 1.36; N 0.94 2.59 0.22; N -0.34 1.92 2.17; N -1.52 2.51 0.14; B -0.29 2.84 -0.73; B 1.02 1.38 -2.52; B 2.98 0.43 -0.81; N -2.51 0.78 1.68; N 1.67 -2.14 -1.62; B 1.99 -0.94 -2.48; B -3.29 0.46 0.49; N -2.10 -2.30 -1.35; B -2.14 -0.30 2.63; B 0.50 2.96 1.63; B 2.76 -2.00 -0.61; N -3.35 -0.94 0.25; B -3.12 -1.30 -1.11; B 2.40 2.62 0.26"}, "cell 2": {"from_its_crystal_eV": -2.83, "charge_correction_in_that_eV": 1.06, "film's_bonds_changed": {"broken": {"B–N": 2}, "made": {"B–N": 2}}, "neighbours_Å": "N 2.42, N 2.68, N 2.71, N 2.91, N 3.02, B 3.37", "guest's_Bader_charge_e": 1.63, "cell's_moment_μB": 0, "atoms_within_3.6_Å_of_the_guest_xyz": "N -0.70 -2.16 0.81; N -0.60 0.56 2.55; N 0.70 -0.62 -2.55; B -1.63 1.33 1.90; N 1.52 -2.48 0.00; N -1.37 0.70 -2.60; B 0.03 0.60 -2.97; B 0.46 -2.90 0.94; B -0.16 -1.83 -2.57; B 2.17 -0.61 -2.33; N -2.83 0.52 1.64; B 1.82 2.12 1.87; B 1.63 -2.62 -1.40; N -1.40 2.68 1.53; B -2.22 -0.48 -2.54; N 1.04 3.11 1.13; N 3.12 -0.94 1.28; B 0.57 0.66 3.40; B 3.43 0.36 0.68; B -2.73 -0.90 2.05; N 2.96 1.59 1.15; B 2.75 -2.17 0.69"}, "cell 3": {"from_its_crystal_eV": -2.3, "charge_correction_in_that_eV": 1.48, "film's_bonds_changed": {"broken": {"B–N": 1}, "made": {"B–N": 3}}, "neighbours_Å": "N 2.60, N 2.70, N 2.99, N 3.01, B 3.04, N 3.07, N 3.13, N 3.21", "guest's_Bader_charge_e": 1.68, "cell's_moment_μB": 0, "atoms_within_3.6_Å_of_the_guest_xyz": "N -0.56 -2.41 0.81; N 1.50 -1.92 -1.17; N -1.36 2.34 -1.27; N -2.92 -0.25 0.70; B 1.75 2.41 -0.59; N 2.32 1.40 -1.44; N 1.95 2.28 0.89; B -1.72 -2.02 1.68; N -1.65 -0.83 2.63; B -2.55 0.19 2.07; B -1.06 -3.12 -0.46; B 0.61 -2.93 1.54; N -0.71 -2.78 -1.86; N 1.97 -2.51 1.29; B 2.74 -1.31 -1.64; B 2.12 -2.78 -0.12; B -3.44 0.72 -0.21; B 3.42 0.78 -0.66; B 0.72 -2.84 -2.08"}}}}, "charges_with_no_value": {"+1": "In r²SCAN much of the spin lies in the film, away from the guest, in most or all of the cells."}, "doubts": ["Some of these results are doubtful; see the notes after them."], "notes_on_the_results": {"doubts": ["At charge 0 in cell 1, a site that was lower only by the film's own settling was passed over.", "At charge 0 in cell 2, the film ends 2.57 eV lower in r²SCAN once the guest is taken out again, and that gain isn't counted.", "At charge 0 in cell 3, the film ends 0.98 eV lower in r²SCAN once the guest is taken out again, and that gain isn't counted.", "At charge +2 in cell 1, the film ends 0.65 eV lower in r²SCAN once the guest is taken out again, and that gain isn't counted.", "At charge +2 in cell 2, the film ends 2.57 eV lower in r²SCAN once the guest is taken out again, and that gain isn't counted.", "At charge +2 in cell 3, the film ends 0.98 eV lower in r²SCAN once the guest is taken out again, and that gain isn't counted."]}, "run_times": ["the guest's starting places, by geometry alone, 3 runs: 35 to 37 s each on 4 vCPUs (Intel Xeon).", "relaxations with a learned potential, and not DFT, 18 runs (133 atoms): 7 to 40 s each on one shared H100.", "relaxations at each charge, in r²SCAN at the searches' cutoff, in our DFT code, 3 runs (133 atoms): 1,350 to 3,311 s each on 8 vCPUs (Intel Xeon).", "relaxations at each charge, in r²SCAN at the searches' cutoff, in our DFT code, 4 runs (133 atoms): 53 to 118 s each on 4 vCPUs (AMD EPYC 9755).", "relaxations of the film with the guest taken out, in r²SCAN at the searches' cutoff, in our DFT code, 9 runs (132 atoms): 86 to 505 s each on 4 vCPUs (AMD EPYC 9755, Intel Xeon).", "single points in r²SCAN, with the search for lower states, in our DFT code, 9 runs (132 atoms): 34 to 147 s each on 8 vCPUs (AMD EPYC 9755, Intel Xeon).", "single points in r²SCAN, then r²SCAN+rVV10, then PBEsol, with the search for lower states, in our DFT code, 9 runs (132 to 133 atoms): 33 to 242 s each on 8 vCPUs (AMD EPYC, AMD EPYC 9755, Intel Xeon).", "single points in HSE06, then DD-PBE0, with the search for lower states, in our DFT code, 3 runs (132 atoms): 12 to 15 s each on one H200.", "single points in HSE06, then DD-PBE0, with the search for lower states, in our DFT code, 6 runs (133 atoms): 13 to 27 s each on one H100.", "the free atom in r²SCAN, in our DFT code (1 atoms): 42 s on 8 vCPUs (AMD EPYC).", "the free atom in r²SCAN+rVV10, in our DFT code (1 atoms): 44 s on 8 vCPUs (AMD EPYC).", "the free atom in PBEsol, in our DFT code (1 atoms): 8 s on 8 vCPUs (AMD EPYC).", "the free atom in HSE06, in our DFT code (1 atoms): 36 s on 8 vCPUs (AMD EPYC).", "the free atom in DD-PBE0, in our DFT code (1 atoms): 81 s on 8 vCPUs (Intel Xeon).", "the guest's own crystal, relaxed in r²SCAN, in our DFT code (1 atoms): 41 s on 8 vCPUs (AMD EPYC).", "the guest's own crystal, relaxed in r²SCAN+rVV10, in our DFT code (1 atoms): 44 s on 8 vCPUs (AMD EPYC).", "the guest's own crystal, relaxed in PBEsol, in our DFT code (1 atoms): 12 s on 8 vCPUs (AMD EPYC)."]}